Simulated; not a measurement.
{"formula": "Y3RhCu2", "space_group": "P-3m1", "property": "relaxed structure and formation energy", "method": {"name": "r²SCAN", "program": "dft", "known_error": "On alloys and other crystals with few anions or none in our tests, it missed measured formation enthalpies by 0.05 eV per atom and volumes by 1.5% on average. Its competing phases and elements may have used any of our builds. Put on one zero, their energies agreed within 0.13 meV per atom in nine of ten, but about one magnetic run in fifty ended in another state."}, "notes": ["A learned potential took the relaxation's first steps, and DFT finished it. No distortion of lower symmetry was looked for, except any that an order of spins or orbitals brings, so the crystal may be unstable against one.", "The hull is built from a list of measured and predicted phases of these elements, in the same method. Most of those were relaxed by a learned potential and then loosely by DFT, which in a few left the potential's cell as it was.", "In our tests the cohesive energies of 22 transition metals missed by 0.4 eV per atom on average, and a compound carries its elements' errors in proportion.", "The states at the Fermi level are averaged over about 0.1 eV.", "A label such as Y1 counts that element's sites, in the structure's order.", "The formation energy is relative to hcp Y (ferromagnetic in r²SCAN, unlike the real metal; the moments lower that metal by about 40 meV per Y atom), fcc Rh and fcc Cu.", "Our list of phases has no other structure of this formula, so none was compared."], "values": {"formation_energy_eV_per_atom": -0.447, "energy_above_hull_meV_per_atom": 23, "cohesive_energy_eV_per_atom": 4.71, "band_gap_eV": 0.0, "states_at_fermi_level_per_eV_per_atom": 0.68, "unenhanced_sommerfeld_coefficient_mJ_per_K2_per_mol_of_atoms": 1.6, "density_g_per_cm3": 6.71, "volume_Å3_per_atom": 20.48, "magnetic_order": "none", "dimensions_of_bonding": 3, "is_polar": false, "nearest_neighbours_Å": {"Y–Cu": 2.97, "Y–Rh": 2.97}, "neighbours": {"Y1": "6 Cu at 2.97 Å, 2 Rh at 2.99 Å and 6 Y at 3.46 Å", "Y2": "3 Rh at 2.97 Å, 5 Cu (1 at 2.98, 1 at 3.00 and 3 at 3.01 Å) and 6 Y (3 at 3.41 and 3 at 3.46 Å)", "Rh": "8 Y (6 at 2.97 and 2 at 2.99 Å) and 6 Cu at 3.47 Å", "Cu": "8 Y at 2.97 to 3.01 Å, 3 Cu at 3.40 Å and 3 Rh at 3.47 Å"}, "lowest_mixture_of_other_formulas": [{"formula": "Y2RhCu", "space_group": "P2_1/m", "share_of_atoms": 0.667, "formation_energy_eV_per_atom": -0.583, "structure_is_from": "OQMD"}, {"formula": "YCu", "space_group": "Pnma", "share_of_atoms": 0.333, "formation_energy_eV_per_atom": -0.242, "structure_is_from": "the Materials Project"}], "energy_above_that_mixture_meV_per_atom": 23}, "structure": {"cell": {"a": 4.868, "c": 5.988}, "sites": [["Y", "1a", 0, 0, 0], ["Y", "2d", "1/3", "2/3", 0.3381], ["Rh", "1b", 0, 0, 0.5], ["Cu", "2d", "1/3", "2/3", 0.8398]], "relaxed_in": "r²SCAN", "before_relaxation": {"source": "a calculated one from the Alexandria database", "space_group": "P-3m1", "cell": {"a": 4.903, "c": 6.024}, "sites": [["Y", "1a", 0, 0, 0], ["Y", "2d", "1/3", "2/3", 0.3386], ["Rh", "1b", 0, 0, 0.5], ["Cu", "2d", "1/3", "2/3", 0.8408]]}}, "notes_on_the_results": {"notes": ["No lower state came from starting with parallel or opposed spins."]}, "run_times": {"relaxation_and_ground_state": ["The learned potential PET-MAD, first guess at the structure, which DFT may not use (6 atoms): 21 s on 4 vCPUs (AMD EPYC).", "r²SCAN single point, 10 runs: from 6 s (6 atoms, 288 k-points, light settings) to 14 s (12 atoms, 144 k-points, spin-polarised, light settings) on 4 vCPUs (AMD EPYC), summing to 1.8 min.", "r²SCAN single point (12 atoms, 144 k-points, spin-polarised, light settings): 13 s on 16 vCPUs (AMD EPYC).", "r²SCAN relaxation (6 atoms, 448 k-points, 4 steps): 12 s on 4 vCPUs (AMD EPYC).", "r²SCAN single point with band energies (6 atoms, 448 k-points, bands at 227 k-points): 17 s on 4 vCPUs (AMD EPYC).", "Together these used 14 vCPU-minutes."]}}